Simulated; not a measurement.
{"material": "amorphous Hf₀.₇Ge₀.₃O₂ on monolayer MoSe₂", "family": "amorphous insulators on monolayer channels", "design": {"channel": "MoSe2", "host": "Hf", "guest": "Ge", "share": 0.3, "nitrogen": 0}, "what": "one periodic stack of amorphous Hf₀.₇Ge₀.₃O₂ and monolayer MoSe₂, with two interfaces", "formula": "Hf28Mo12Ge12H8O84Se24", "method": "A stack is periodic, with one perfect trigonal prismatic sheet of 12 formula units between the two faces of a film of the insulator. The film was melted and quenched alone by the learned potential PET-MAD, with every mass set to 25 u, and four hydrogens on each face, which extra anions balance (two H₂O in an oxide). Restraints kept it within 21 Å, the anions apart, and each hydrogen on an anion near its face. That potential, with D3's dispersion, laid the sheet on the film and set the stack's height. Then r²SCAN+rVV10 relaxed its atoms for up to about eight steps at Γ, and r²SCAN at one other k-point lined up the sheet and the film's middle by the potentials at their atoms. The insulator's edges are medians over 6 cells of the glass alone, which PET-MAD quenched and r²SCAN relaxed. They are from PBE0 with 1/ε∞ of exact exchange, in one snapshot of PET-MAD's zero-point and 300 K vibrations. The sheet is cut from the 2H crystal, as r²SCAN+rVV10 relaxes that. Its edges are the free sheet's in HSE06, each moved as spin–orbit coupling moves r²SCAN's. The code is our DFT code, but for the crystal, the spin–orbit shifts and the glass's ε∞, which are VASP's.", "check_against_measurements": {"summary": "This method failed its check, against 20 barriers for holes by photoemission on MoS₂ and WS₂ of one or more layers. A change of insulator was 1.31 eV off (root mean square), where 0.5 was allowed and predicting no change gives 1.28. The values were 1.0 eV off, and the worst, one each of TiO₂ and ZnO, 2.5 eV. Three changes of channel on silica were 0.95 eV off, against 0.57. Six conduction edges by internal photoemission were from 0.4 eV too low to 1.4 eV too high. These figures are from before hydrogen was tethered to the anions in the melt. The channel's gap, which the barrier for electrons subtracts, is unchecked, as are the density, the permittivity and the bonds.", "properties": {}}, "caveats": ["The barriers rest on the dipoles of the film's faces, which the potential and the assumed amount of hydrogen set, and the standard errors leave that out. The potential feels no long-range field, and nothing keeps a film unpolarised. So a stack's barriers are for the film's middle, between faces whose own can differ by 2 eV. An insulator that is grown on a sheet may meet it quite differently, and its screening of the sheet's gap isn't included.", "A stack has a gap if r²SCAN gives it over 0.3 eV at its one k-point. The others are averaged in, and the mean is unsound if they are the majority.", "By our own rule, a cell is partly crystallised if its cations' strongest Bragg peak is over half a perfect crystal's. Glassy ones have 0.15 to 0.4 of it, and some lie between.", "The hybrid's gaps of these glasses can miss those of real films by about 2 eV either way. Silica's is 9.9 eV against a measured 8.9 (Afanas'ev and Stesmans, 2000).", "The quick quench leaves defects in some films, such as molecules of water, or silicon with under four anions."], "this_stack": {"electron_barrier_ev": 0.7, "hole_barrier_ev": 3.556, "r2scan_gap_at_one_k_point_ev": 2.001}, "mean_of_all_stacks": {"electron_barrier_ev": 1.415, "hole_barrier_ev": 2.844, "percent_with_a_gap": 100.0}, "partly_crystallised": false, "strongest_bragg_peak_of_the_cations": 0.227, "closest_pair_across_without_hydrogen": {"atoms": "Se–O", "angstrom": 3.0}, "hydrogens_on_no_anion": 0, "oxygens_with_two_or_more_hydrogens": 2, "quench_ps": 15.0, "structure_from_learned_potential": {"lattice_angstrom": [[11.46, 0.0, 0.0], [-5.73, 9.924, 0.0], [0.0, 0.0, 23.989]], "sites_fractional": [["Mo", 0.1571, 0.6709, 0.0736], ["Se", 0.8244, 0.3385, 0.0053], ["Se", 0.8234, 0.338, 0.1428], ["Mo", 0.3241, 0.0048, 0.073], ["Se", 0.9911, 0.6712, 0.0045], ["Se", 0.9902, 0.6707, 0.1428], ["Mo", 0.1584, 0.172, 0.0736], ["Se", 0.8252, 0.837, 0.0041], ["Se", 0.8239, 0.8376, 0.1419], ["Mo", 0.3241, 0.5046, 0.0733], ["Se", 0.9924, 0.1735, 0.0047], ["Se", 0.9908, 0.1709, 0.1426], ["Mo", 0.4914, 0.8378, 0.0728], ["Se", 0.1569, 0.5046, 0.0045], ["Se", 0.1579, 0.5049, 0.1428], ["Mo", 0.4902, 0.3382, 0.0723], ["Se", 0.157, 0.0053, 0.0047], ["Se", 0.1583, 0.005, 0.1424], ["Mo", 0.6573, 0.672, 0.0724], ["Se", 0.3234, 0.3381, 0.0039], ["Se", 0.3254, 0.3386, 0.1425], ["Mo", 0.8256, 0.0042, 0.0727], ["Se", 0.49, 0.671, 0.0037], ["Se", 0.4912, 0.6717, 0.142], ["Mo", 0.658, 0.1712, 0.0731], ["Se", 0.3239, 0.8376, 0.0043], ["Se", 0.3244, 0.8379, 0.1416], ["Mo", 0.8241, 0.505, 0.0736], ["Se", 0.4909, 0.1706, 0.0036], ["Se", 0.4916, 0.1727, 0.1414], ["Mo", 0.9913, 0.8378, 0.0735], ["Se", 0.6582, 0.5049, 0.0036], ["Se", 0.6558, 0.5059, 0.1405], ["Mo", 0.991, 0.3386, 0.074], ["Se", 0.6585, 0.0046, 0.0038], ["Se", 0.6596, 0.0046, 0.1411], ["Hf", 0.3706, 0.1317, 0.8154], ["O", 0.2106, 0.1528, 0.8384], ["Ge", 0.8228, 0.1892, 0.4841], ["O", 0.6324, 0.8652, 0.5811], ["O", 0.893, 0.9885, 0.8899], ["O", 0.8373, 0.1156, 0.6843], ["O", 0.7286, 0.0664, 0.8306], ["O", 0.7015, 0.2448, 0.6385], ["O", 0.2805, 0.1081, 0.486], ["O", 0.006, 0.0707, 0.5036], ["Hf", 0.5097, 0.8067, 0.5037], ["Hf", 0.9832, 0.5856, 0.743], ["Hf", 0.8548, 0.7338, 0.4231], ["O", 0.1966, 0.8808, 0.5861], ["Hf", 0.7631, 0.721, 0.7409], ["O", 0.9045, 0.6878, 0.7704], ["Hf", 0.5313, 0.1113, 0.3187], ["Hf", 0.3556, 0.2631, 0.3335], ["Hf", 0.3005, 0.2025, 0.673], ["Hf", 0.5348, 0.5195, 0.6492], ["O", 0.2057, 0.0972, 0.37], ["Ge", 0.81, 0.9752, 0.8265], ["Hf", 0.3633, 0.7473, 0.3572], ["O", 0.006, 0.2993, 0.5045], ["O", 0.0514, 0.8896, 0.42], ["O", 0.147, 0.2851, 0.4008], ["O", 0.3529, 0.1784, 0.5819], ["O", 0.1235, 0.4643, 0.7149], ["Hf", 0.7174, 0.2329, 0.8262], ["O", 0.4392, 0.1996, 0.2808], ["Hf", 0.1955, 0.7106, 0.5367], ["Hf", 0.9093, 0.4081, 0.5991], ["Ge", 0.1983, 0.8899, 0.6636], ["Ge", 0.3701, 0.2942, 0.5173], ["O", 0.387, 0.4172, 0.4645], ["O", 0.3376, 0.5531, 0.3913], ["O", 0.2719, 0.3495, 0.2928], ["O", 0.8578, 0.7554, 0.5104], ["O", 0.696, 0.7194, 0.3751], ["O", 0.5193, 0.8059, 0.4191], ["Hf", 0.6982, 0.5755, 0.5374], ["O", 0.3435, 0.6938, 0.6833], ["O", 0.149, 0.2103, 0.7237], ["Hf", 0.2605, 0.9714, 0.4124], ["Hf", 0.721, 0.072, 0.6206], ["O", 0.879, 0.47, 0.6723], ["Ge", 0.4764, 0.7794, 0.6269], ["O", 0.2226, 0.3183, 0.5341], ["Hf", 0.1732, 0.4262, 0.3294], ["Ge", 0.3238, 0.023, 0.542], ["O", 0.8806, 0.0541, 0.5878], ["O", 0.3464, 0.9684, 0.7799], ["O", 0.1162, 0.1455, 0.6188], ["O", 0.557, 0.9357, 0.6664], ["O", 0.5258, 0.0071, 0.2509], ["O", 0.1986, 0.7472, 0.3981], ["O", 0.8313, 0.9057, 0.4394], ["O", 0.8751, 0.144, 0.4184], ["O", 0.3809, 0.9381, 0.3535], ["Ge", 0.0463, 0.6041, 0.4175], ["Ge", 0.1694, 0.485, 0.7862], ["O", 0.5328, 0.2928, 0.4953], ["O", 0.5153, 0.4213, 0.3716], ["Hf", 0.5261, 0.5824, 0.4163], ["O", 0.5597, 0.671, 0.7109], ["Hf", 0.6804, 0.3454, 0.7065], ["O", 0.247, 0.6143, 0.3025], ["Hf", 0.62, 0.3419, 0.4181], ["O", 0.1141, 0.7327, 0.6921], ["O", 0.0413, 0.3282, 0.6107], ["Ge", 0.1158, 0.1919, 0.7956], ["Hf", 0.722, 0.9241, 0.3709], ["Hf", 0.2029, 0.4232, 0.4629], ["O", 0.6939, 0.0805, 0.3423], ["O", 0.6957, 0.3066, 0.3445], ["O", 0.805, 0.3956, 0.7732], ["O", 0.5232, 0.3199, 0.6525], ["O", 0.3957, 0.2325, 0.7459], ["O", 0.8604, 0.8624, 0.6874], ["O", 0.7242, 0.8096, 0.8043], ["O", 0.2914, 0.6261, 0.4938], ["O", 0.6966, 0.6556, 0.6081], ["O", 0.3743, 0.998, 0.6718], ["O", 0.7828, 0.2222, 0.5535], ["Hf", 0.0277, 0.0708, 0.4096], ["Hf", 0.2194, 0.4866, 0.6438], ["O", 0.1072, 0.3314, 0.8211], ["O", 0.3468, 0.5751, 0.7908], ["O", 0.0308, 0.6168, 0.4898], ["O", 0.7006, 0.0009, 0.4944], ["O", 0.7684, 0.4519, 0.5628], ["O", 0.091, 0.5734, 0.8073], ["O", 0.1474, 0.0013, 0.6863], ["Ge", 0.4433, 0.7058, 0.7442], ["O", 0.7132, 0.4452, 0.249], ["O", 0.5941, 0.6919, 0.496], ["O", 0.6858, 0.5416, 0.4496], ["O", 0.3266, 0.3926, 0.6611], ["O", 0.4249, 0.6079, 0.6089], ["O", 0.4553, 0.1657, 0.3938], ["Hf", 0.5782, 0.2669, 0.5777], ["O", 0.9089, 0.6045, 0.3875], ["O", 0.5506, 0.8205, 0.3142], ["O", 0.1099, 0.5701, 0.5968], ["Hf", 0.8171, 0.9107, 0.5242], ["O", 0.6035, 0.1539, 0.7437], ["O", 0.4986, 0.8653, 0.7695], ["O", 0.9828, 0.3263, 0.3057], ["O", 0.2937, 0.8956, 0.4881], ["Ge", 0.0527, 0.1998, 0.5615], ["O", 0.5472, 0.2148, 0.8528], ["O", 0.9506, 0.0554, 0.7788], ["O", 0.7666, 0.2871, 0.4448], ["O", 0.5067, 0.4301, 0.565], ["O", 0.0585, 0.4579, 0.4046], ["O", 0.8563, 0.3388, 0.881], ["O", 0.4951, 0.0723, 0.5574], ["O", 0.6664, 0.5206, 0.7121], ["O", 0.9076, 0.0005, 0.3432], ["O", 0.389, 0.8042, 0.5708], ["Ge", 0.47, 0.984, 0.7301], ["Hf", 0.9743, 0.0577, 0.682], ["Hf", 0.8461, 0.2669, 0.3632], ["O", 0.2545, 0.9604, 0.8804], ["H", 0.6184, 0.3789, 0.2482], ["H", 0.7402, 0.4318, 0.2854], ["H", 0.5539, 0.8715, 0.2808], ["H", 0.4553, 0.9805, 0.2237], ["H", 0.8929, 0.0569, 0.9133], ["H", 0.2398, 0.8803, 0.8607], ["H", 0.1674, 0.9489, 0.8899], ["H", 0.9353, 0.4247, 0.8742]]}, "structure_after_r2scan": {"lattice_angstrom": [[11.46, 0.0, 0.0], [-5.73, 9.924, 0.0], [0.0, 0.0, 23.989]], "sites_fractional": [["Mo", 0.0889, 0.6126, 0.0729], ["Se", 0.7543, 0.2784, 0.0045], ["Se", 0.754, 0.2785, 0.1435], ["Mo", 0.2556, 0.9456, 0.0723], ["Se", 0.9214, 0.611, 0.0035], ["Se", 0.9224, 0.6127, 0.1424], ["Mo", 0.0899, 0.1134, 0.0731], ["Se", 0.7555, 0.778, 0.0031], ["Se", 0.7561, 0.7786, 0.142], ["Mo", 0.2552, 0.4455, 0.0731], ["Se", 0.9229, 0.1155, 0.0052], ["Se", 0.922, 0.1121, 0.1424], ["Mo", 0.4221, 0.7783, 0.072], ["Se", 0.088, 0.4453, 0.004], ["Se", 0.0891, 0.4466, 0.1428], ["Mo", 0.4224, 0.2801, 0.0731], ["Se", 0.0891, 0.9465, 0.0035], ["Se", 0.0889, 0.9454, 0.1419], ["Mo", 0.589, 0.6119, 0.0728], ["Se", 0.2559, 0.2795, 0.0036], ["Se", 0.2558, 0.2795, 0.1427], ["Mo", 0.7563, 0.9448, 0.0723], ["Se", 0.4218, 0.611, 0.0033], ["Se", 0.4225, 0.6126, 0.1421], ["Mo", 0.5891, 0.1119, 0.0733], ["Se", 0.2549, 0.7786, 0.0031], ["Se", 0.2565, 0.7796, 0.1418], ["Mo", 0.7548, 0.4452, 0.0734], ["Se", 0.4236, 0.1136, 0.0039], ["Se", 0.4211, 0.1123, 0.1416], ["Mo", 0.9222, 0.7785, 0.0725], ["Se", 0.5891, 0.4454, 0.0035], ["Se", 0.5887, 0.4461, 0.143], ["Mo", 0.9213, 0.2803, 0.0738], ["Se", 0.5896, 0.9462, 0.003], ["Se", 0.5901, 0.943, 0.1407], ["Hf", 0.3996, 0.1473, 0.8142], ["O", 0.2529, 0.188, 0.8355], ["Ge", 0.838, 0.205, 0.4837], ["O", 0.65, 0.8814, 0.5798], ["O", 0.9304, 0.9943, 0.8859], ["O", 0.8639, 0.1282, 0.6849], ["O", 0.765, 0.085, 0.8308], ["O", 0.7125, 0.2507, 0.6407], ["O", 0.2984, 0.1249, 0.4859], ["O", 0.0229, 0.083, 0.5021], ["Hf", 0.5267, 0.8252, 0.5037], ["Hf", 0.9915, 0.5929, 0.7421], ["Hf", 0.8687, 0.7483, 0.4208], ["O", 0.2137, 0.8953, 0.5867], ["Hf", 0.7802, 0.7327, 0.7382], ["O", 0.9175, 0.698, 0.7703], ["Hf", 0.5453, 0.1277, 0.3189], ["Hf", 0.3706, 0.279, 0.3339], ["Hf", 0.3264, 0.2202, 0.6707], ["Hf", 0.5542, 0.5349, 0.6466], ["O", 0.22, 0.1111, 0.3698], ["Ge", 0.8394, 0.9876, 0.826], ["Hf", 0.3767, 0.7627, 0.3571], ["O", 0.0205, 0.3112, 0.5042], ["O", 0.0646, 0.9029, 0.4183], ["O", 0.1636, 0.3001, 0.401], ["O", 0.3722, 0.1924, 0.5816], ["O", 0.1393, 0.4719, 0.7125], ["Hf", 0.744, 0.2474, 0.8269], ["O", 0.4563, 0.2188, 0.2816], ["Hf", 0.2101, 0.7238, 0.5363], ["Hf", 0.9265, 0.424, 0.6001], ["Ge", 0.2189, 0.9005, 0.6643], ["Ge", 0.3893, 0.3106, 0.5166], ["O", 0.4025, 0.4331, 0.464], ["O", 0.351, 0.5683, 0.3914], ["O", 0.2893, 0.3671, 0.2932], ["O", 0.8734, 0.7693, 0.5079], ["O", 0.7088, 0.7352, 0.3746], ["O", 0.5322, 0.8182, 0.419], ["Hf", 0.7171, 0.5888, 0.5359], ["O", 0.3595, 0.7048, 0.6826], ["O", 0.1806, 0.2272, 0.7239], ["Hf", 0.2739, 0.986, 0.412], ["Hf", 0.7426, 0.0863, 0.6231], ["O", 0.8896, 0.4811, 0.6719], ["Ge", 0.4946, 0.7931, 0.6263], ["O", 0.2391, 0.3316, 0.5339], ["Hf", 0.1893, 0.4417, 0.3293], ["Ge", 0.3382, 0.0361, 0.5414], ["O", 0.896, 0.0705, 0.5844], ["O", 0.3636, 0.9806, 0.779], ["O", 0.1329, 0.1563, 0.6184], ["O", 0.5822, 0.9441, 0.6684], ["O", 0.5308, 0.0187, 0.2524], ["O", 0.2102, 0.7611, 0.3972], ["O", 0.846, 0.9203, 0.4382], ["O", 0.8907, 0.1601, 0.4177], ["O", 0.3958, 0.9543, 0.3552], ["Ge", 0.0596, 0.6172, 0.4174], ["Ge", 0.1827, 0.4942, 0.784], ["O", 0.5527, 0.3094, 0.4944], ["O", 0.53, 0.438, 0.3715], ["Hf", 0.5403, 0.5997, 0.4161], ["O", 0.5772, 0.6851, 0.7089], ["Hf", 0.6768, 0.3446, 0.7091], ["O", 0.2605, 0.6293, 0.303], ["Hf", 0.6367, 0.3596, 0.4162], ["O", 0.1261, 0.7432, 0.692], ["O", 0.0586, 0.3412, 0.6097], ["Ge", 0.1426, 0.2085, 0.7953], ["Hf", 0.7362, 0.9393, 0.3702], ["Hf", 0.2175, 0.4369, 0.463], ["O", 0.7076, 0.0957, 0.3417], ["O", 0.712, 0.3245, 0.3432], ["O", 0.8147, 0.4046, 0.7721], ["O", 0.5453, 0.3391, 0.6471], ["O", 0.4454, 0.2497, 0.7408], ["O", 0.8855, 0.8748, 0.6856], ["O", 0.7448, 0.8256, 0.8004], ["O", 0.3053, 0.6405, 0.4936], ["O", 0.717, 0.6706, 0.6067], ["O", 0.3958, 0.9969, 0.6711], ["O", 0.795, 0.2368, 0.5537], ["Hf", 0.042, 0.0857, 0.4085], ["Hf", 0.2373, 0.4997, 0.6417], ["O", 0.1193, 0.3402, 0.8187], ["O", 0.36, 0.5802, 0.7884], ["O", 0.0447, 0.6293, 0.4899], ["O", 0.716, 0.0164, 0.4921], ["O", 0.7871, 0.4658, 0.5623], ["O", 0.1034, 0.5813, 0.8049], ["O", 0.178, 0.0199, 0.6869], ["Ge", 0.4579, 0.7135, 0.7433], ["O", 0.7762, 0.5713, 0.2731], ["O", 0.6116, 0.7107, 0.4955], ["O", 0.6997, 0.5579, 0.4488], ["O", 0.3463, 0.4058, 0.6593], ["O", 0.4432, 0.6221, 0.6074], ["O", 0.471, 0.1833, 0.3936], ["Hf", 0.6006, 0.2774, 0.5749], ["O", 0.9202, 0.6141, 0.3872], ["O", 0.5636, 0.8362, 0.3138], ["O", 0.1262, 0.5839, 0.5968], ["Hf", 0.8323, 0.9241, 0.5224], ["O", 0.6252, 0.1568, 0.7457], ["O", 0.5108, 0.8697, 0.7716], ["O", 0.9988, 0.3392, 0.3064], ["O", 0.3051, 0.9081, 0.4877], ["Ge", 0.0686, 0.2115, 0.5608], ["O", 0.5718, 0.2243, 0.8532], ["O", 0.9817, 0.0657, 0.778], ["O", 0.7825, 0.3033, 0.4442], ["O", 0.5236, 0.4487, 0.562], ["O", 0.0749, 0.4726, 0.4054], ["O", 0.8749, 0.3607, 0.8821], ["O", 0.5099, 0.0827, 0.554], ["O", 0.6783, 0.5314, 0.7118], ["O", 0.9211, 0.015, 0.3424], ["O", 0.4038, 0.8167, 0.5714], ["Ge", 0.4887, 0.9902, 0.7316], ["Hf", 0.0006, 0.07, 0.6839], ["Hf", 0.8593, 0.2811, 0.3623], ["O", 0.2735, 0.983, 0.8789], ["H", 0.6886, 0.4911, 0.2738], ["H", 0.8231, 0.5558, 0.3035], ["H", 0.5662, 0.8872, 0.2805], ["H", 0.4672, 0.0017, 0.2229], ["H", 0.9177, 0.0446, 0.9156], ["H", 0.2498, 0.8938, 0.8662], ["H", 0.1957, 0.9782, 0.8971], ["H", 0.9556, 0.4475, 0.8809]]}, "definitions": "The barrier for holes is the channel's valence edge less the insulator's, and that for electrons is the insulator's conduction edge less the channel's. By our own rule, the glass's valence edge passes over one filled level for every 20 anions, which in oxides usually puts it 0.2 to 0.7 eV under the highest, and with nitrogen can put it further. Its conduction edge passes over up to as many empty levels that are spread over fewer than ten atoms.", "run_times": ["r²SCAN and HSE06 on the channel in our DFT code, 2 runs (3 to 12 atoms): 10 to 58 s each on 16 vCPUs (AMD EPYC).", "melt, quench and vibrations of the glass with PET-MAD, 6 runs (102 atoms): 838 to 933 s each on 4 vCPUs (Intel Xeon).", "r²SCAN relaxation of the glass in our DFT code, 6 runs (102 atoms): 213 to 309 s each on 16 vCPUs (AMD EPYC).", "levels of the glass in our DFT code, once with HSE06 and twice with dielectric-dependent PBE0, 6 runs (102 atoms): 456 to 827 s each on 16 vCPUs (AMD EPYC, Intel Xeon).", "melt and quench of the film with PET-MAD, 16 runs (132 atoms): 987 to 2,175 s each on 4 vCPUs (AMD EPYC, Intel Xeon).", "relaxation of the sheet on the film with PET-MAD and D3, 16 runs (168 atoms): 378 to 940 s each on 4 vCPUs (AMD EPYC, Intel Xeon).", "r²SCAN+rVV10 relaxation of the stack in our DFT code, 16 runs (168 atoms): 111 to 201 s each on 16 vCPUs (AMD EPYC)."]}